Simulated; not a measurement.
{"formula": "Nb3Se3S", "space_group": "P6_3/m", "property": "optical response and colour of a metal", "method": {"name": "r²SCAN", "program": "dft", "known_error": "In our tests on 21 metals, its reflectance near 633 nm missed the measured one by 4 percentage points in the median, but by 19 to 28 in copper, TiN and AuAl₂, and in an earlier test by 38 in VN."}, "notes": ["The spectrum is that of independent particles, without local fields or spin–orbit coupling. The free electrons' damping isn't calculated, but taken as 0.1 eV. The transitions between bands are smeared by 0.1 eV, and their lifetimes, which would smooth peaks and dips, are left out.", "A reflectance is a flat surface's at normal incidence, and the colour is that of its mirror reflection in daylight. They and ε are means over polarisations. The film is free-standing and has that mean ε, and the sunlight is AM1.5G. The sphere is far smaller than the wavelength, and a value for a range is a mean over photon energy. The dip is the lowest clear local minimum from 390 to 750 nm, and its place is only rough.", "The lowest plasmon is taken as the first energy at which ε₁ rises through zero with an ε₂ under 2, or under 5 if that zero is sharp. The strongest peak of energy loss can lie far higher. Over 8 eV ε₁ often grazes zero, so the plasmon can be many eV wide, and another zero could have counted. Its energy hasn't been tested against measurement."], "caution": "Some of these results are doubtful; see the notes after them.", "values": {"unscreened_plasma_energy_of_free_electrons_eV": 1.83, "least_unscreened_plasma_energy_over_polarisations_eV": 0.86, "polarisation_of_plasmon_and_onset": "along c", "lowest_plasmon_eV": 20.93, "interband_onset_eV": null, "reflectance_percent": {"450 nm": 36, "550 nm": 43, "633 nm": 41, "650 nm": 41}, "permittivity_at_633_nm": {"ε1": 11, "ε2": 14}, "dip_in_reflectance": {"wavelength_nm": 700, "reflectance_percent": 40}, "interband_ε2": {"0.5 eV": 13, "0.75 eV": 4.7, "1 eV": 6.7, "1.25 eV": 19, "1.5 eV": 16, "2 eV": 15, "3 eV": 8.5, "5 eV": 9.9}, "colour_CIELAB": {"L*": 72, "a*": -3, "b*": 7, "C*": 8}, "sunlight_absorbed_by_an_opaque_piece_percent": 58, "daylight_through_a_10_nm_film_percent": 30, "width_of_hyperbolic_range_eV": 0.12, "absorption_of_a_small_sphere_in_water_um2_per_um3": {"400 to 700 nm": 14, "700 to 1350 nm": 4.4}, "mean_interband_ε2_from_800_to_2500_nm": 11}, "structure": {"cell": {"a": 9.945, "c": 3.422}, "sites": [["Nb", "6h", 0.4925, 0.1138, 0.25], ["Se", "6h", 0.3362, 0.2805, 0.25], ["S", "2c", "1/3", "2/3", 0.25]], "relaxed_in": "r²SCAN", "starting_structure": "a calculated one, made by putting other elements into a structure from the Materials Project or the Crystallography Open Database and relaxing it with the learned potential PET-OMat"}, "ground_state": {"method": "r²SCAN", "program": "dft", "energy_above_hull_meV_per_atom": 0, "magnetic_order": "none"}, "notes_on_the_results": {"notes": ["The free electrons' plasma energy is 1.83 eV (0.9 across c and 2.9 along c). The plasmon is given for light polarised along c, where the crystal conducts best. That polarisation's ε₁ first rises through zero at 0.79 eV, but with an ε₂ of 5.9 that is too damped to count as a plasmon. The lowest zero that is sharp, or has little loss, is the plasmon at 20.93 eV.", "Up to 8 eV, the mean ε₂ of the transitions between bands has local peaks of 19 at 1.3 eV, 16 at 2.1 eV and 11 at 5.3 eV. For light polarised along c, the ε₂ of the transitions between bands is already over 1 at 0.3 eV, the lowest energy that is looked at, so no onset is given. A clear window, in which it stays under 1 just above the plasmon, is looked for only where the plasmon lies under 5 eV.", "At 633 nm, by axis, ε is 14 + 16i across c and 6.9 + 9.1i along c. Depending on the polarisation, it reflects 45% across c and 34% along c, a contrast of 10 points by the unrounded values.", "Between 0.5 and 5 eV, a small sphere of it in water absorbs with its most prominent peak at 3.02 eV, where its cross-section for each volume is 22 μm² per μm³ and ε is 3.2 + 9.6i for the polarisation that absorbs most. By 5 eV that cross-section has risen further, to 36. The sphere's plasmon needs ε₁ near −3.5 and a small ε₂.", "From 0.56 eV to 0.68 eV the crystal is hyperbolic: ε₁ is negative for one polarisation and positive for another, and in both larger in size than ε₂. The loss matters least at 0.61 eV, where ε is 11 + 7.4i across c and −16 + 12i along c. Its lower end is set by the positive ε₁, and just beyond it ε is 9.0 + 9.1i across c. Its upper end is set by the negative ε₁, and just beyond it ε is −7.6 + 8.0i along c.", "Its free electrons move almost only along one direction. Such a metal often opens a gap by a Peierls distortion, which needs a larger cell or less symmetry than the relaxation allows."]}, "run_times": {"this_property": ["r²SCAN single point with independent-particle optics (14 atoms, 325 k-points, 209 bands, k·p interpolation between the k-points): 2.6 min on 4 vCPUs (AMD EPYC)."]}}